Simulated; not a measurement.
{"material": "amorphous Al₀.₇Ti₀.₃O₁.₆₅ on 4H-SiC", "family": "amorphous insulators on GaN and silicon carbide", "design": {"channel": "4H-SiC", "host": "Al", "guest": "Ti", "share": 0.3, "nitrogen": 0}, "what": "one cell of amorphous Al₀.₇Ti₀.₃O₁.₆₅", "formula": "Al30Ti13O71", "method": "Quenched from the melt with the learned potential PET-MAD, which also gave the vibrations, and relaxed with its cell in r²SCAN (our DFT code). The gap with vibrations is from one snapshot, so its difference from the gap at rest is noisy. A gap is at Γ. It passes over one filled level for every 20 anions, and up to as many empty ones that are spread over fewer than ten atoms. The optical permittivity is from r²SCAN in VASP.", "check_against_measurements": {"summary": "Barriers for holes were compared with 18 photoemission values from three groups, mostly of simple oxides on GaN. A change of insulator within one group's values was 0.63 eV off, against 1.03 eV for predicting no change, but among the metal oxides alone it was hardly better than predicting no change. Barriers for electrons failed the same check (1.6 eV off, no better than no change), and oxynitrides, the interface's own dipole and the other properties are unchecked.", "properties": {"barrier for holes": {"bar": "missed, with an error in a change of 0.63 eV, where 0.5 was allowed and predicting no change gives 1.03", "least_change_taken_as_resolved": "0.65 eV"}}, "failed": {"barrier for electrons": "an error in a change of 1.63 eV, against a bar of 0.50 and 1.60 for predicting no change"}}, "known_limit": "Against 12 measured cases on GaN and SiC, ten of this method's conduction edges were within about 0.8 eV, as often high as low. MgO's was about 3 eV too low, and that of an oxide of Al and Ti 1.5 eV too high. So a change in the barrier for electrons between insulators was no better than predicting none.", "caveats": ["By our own rule, a cell is partly crystallised if its cations' strongest Bragg peak is over half a perfect crystal's. Glassy ones have 0.15 to 0.4 of it, and some lie between.", "The hybrid's gaps of these glasses can miss those of real films by about 2 eV either way. Silica's is 9.9 eV against a measured 8.9 (Afanas'ev and Stesmans, 2000), and MgO's barriers on GaN are 2.3 eV for holes and 0.1 for electrons, against a measured 1.2 and 2.8 (Supardan and colleagues, 2019)."], "quench_ps": 13.8, "partly_crystallised": false, "density_g_cm3": 2.877, "optical_permittivity_zz": 2.985, "gap_ev": {"r2scan": 3.533, "hse06": 4.935, "dielectric_dependent_pbe0": 6.636, "dielectric_dependent_pbe0_with_vibrations": 6.224}, "cations": {"Al": {"anions_around": 4.3, "median_bond_angstrom": 1.792}, "Ti": {"anions_around": 4.846, "median_bond_angstrom": 1.909}}, "largest_force_left_ev_angstrom": 0.046, "structure_from_learned_potential": {"lattice_angstrom": [[11.428, 0.0, 0.0], [0.0, 11.428, 0.0], [0.0, 0.0, 11.428]], "sites_fractional": [["O", 0.3947, 0.7801, 0.3085], ["O", 0.483, 0.6188, 0.4866], ["O", 0.5844, 0.9499, 0.4039], ["Al", 0.687, 0.2348, 0.1949], ["O", 0.3467, 0.2651, 0.6255], ["Ti", 0.247, 0.8886, 0.659], ["Al", 0.1193, 0.428, 0.6981], ["O", 0.9666, 0.441, 0.7058], ["Ti", 0.837, 0.1012, 0.3447], ["Ti", 0.6512, 0.6154, 0.459], ["O", 0.8422, 0.7174, 0.9758], ["O", 0.3599, 0.1889, 0.8233], ["O", 0.4603, 0.645, 0.102], ["O", 0.2646, 0.0439, 0.692], ["O", 0.2681, 0.7943, 0.0943], ["Ti", 0.9701, 0.8176, 0.924], ["Al", 0.7049, 0.4348, 0.7246], ["Ti", 0.5216, 0.7251, 0.2152], ["O", 0.4855, 0.9648, 0.8549], ["Al", 0.6818, 0.3392, 0.4676], ["O", 0.3875, 0.2754, 0.1929], ["Al", 0.9846, 0.2428, 0.1446], ["Al", 0.9684, 0.7787, 0.6323], ["Al", 0.3769, 0.2757, 0.4744], ["O", 0.044, 0.3534, 0.2405], ["O", 0.8453, 0.2072, 0.1942], ["O", 0.5571, 0.3716, 0.7057], ["O", 0.0786, 0.5041, 0.3883], ["Al", 0.8443, 0.0168, 0.6398], ["O", 0.7846, 0.0435, 0.4989], ["O", 0.517, 0.3631, 0.4817], ["O", 0.1177, 0.2837, 0.6603], ["Al", 0.2592, 0.7707, 0.9442], ["O", 0.0782, 0.1179, 0.1155], ["O", 0.7153, 0.2325, 0.3642], ["O", 0.5856, 0.8557, 0.166], ["Ti", 0.2875, 0.6005, 0.7348], ["O", 0.9802, 0.5242, 0.9493], ["Al", 0.4767, 0.0135, 0.4982], ["O", 0.3344, 0.6466, 0.8918], ["O", 0.9814, 0.6716, 0.5303], ["Al", 0.1708, 0.1675, 0.9965], ["O", 0.7509, 0.0106, 0.7605], ["O", 0.1084, 0.7411, 0.9604], ["O", 0.3592, 0.9056, 0.519], ["Ti", 0.1312, 0.4362, 0.9814], ["Al", 0.7202, 0.6364, 0.91], ["Al", 0.6194, 0.9755, 0.2542], ["Al", 0.2326, 0.1944, 0.7189], ["O", 0.279, 0.0536, 0.9997], ["O", 0.125, 0.1507, 0.8474], ["O", 0.1427, 0.8752, 0.2469], ["Al", 0.8889, 0.588, 0.0632], ["O", 0.5765, 0.1189, 0.2147], ["Al", 0.1103, 0.6118, 0.4923], ["Al", 0.1042, 0.347, 0.3863], ["O", 0.6307, 0.6237, 0.282], ["O", 0.1016, 0.8636, 0.6281], ["O", 0.2294, 0.6924, 0.4385], ["O", 0.7295, 0.4733, 0.4023], ["O", 0.9865, 0.0597, 0.3189], ["O", 0.6511, 0.5344, 0.6043], ["O", 0.4893, 0.4413, 0.9927], ["O", 0.8655, 0.5183, 0.2051], ["Al", 0.0444, 0.9869, 0.1966], ["Al", 0.7067, 0.8969, 0.5053], ["O", 0.7136, 0.3677, 0.8671], ["O", 0.6454, 0.3878, 0.1821], ["O", 0.4247, 0.141, 0.4136], ["O", 0.3979, 0.5141, 0.6919], ["O", 0.6035, 0.1653, 0.8155], ["Ti", 0.3676, 0.742, 0.473], ["O", 0.5784, 0.6617, 0.8812], ["Al", 0.5064, 0.4774, 0.5918], ["O", 0.183, 0.474, 0.829], ["Ti", 0.3581, 0.3773, 0.0816], ["O", 0.0347, 0.6345, 0.1573], ["O", 0.7733, 0.3317, 0.6069], ["Ti", 0.4858, 0.2302, 0.7256], ["O", 0.9743, 0.9483, 0.8438], ["O", 0.2653, 0.8724, 0.8296], ["O", 0.5963, 0.9011, 0.6168], ["Ti", 0.9383, 0.2891, 0.6171], ["O", 0.7711, 0.988, 0.2661], ["Al", 0.9328, 0.5622, 0.8015], ["O", 0.2345, 0.4867, 0.0929], ["O", 0.8505, 0.8695, 0.6039], ["Al", 0.7271, 0.2144, 0.8992], ["O", 0.7168, 0.7502, 0.4587], ["Al", 0.2976, 0.8771, 0.2244], ["O", 0.8707, 0.1731, 0.9047], ["O", 0.9712, 0.7112, 0.7759], ["O", 0.9951, 0.8808, 0.086], ["O", 0.1741, 0.543, 0.6171], ["O", 0.9824, 0.29, 0.4714], ["Al", 0.0127, 0.5112, 0.2512], ["Al", 0.6484, 0.3988, 0.0162], ["Al", 0.4688, 0.598, 0.9581], ["Al", 0.4276, 0.1383, 0.2554], ["O", 0.7338, 0.5364, 0.0307], ["Al", 0.7191, 0.4998, 0.2494], ["O", 0.6676, 0.2419, 0.0371], ["O", 0.9412, 0.1322, 0.6752], ["Ti", 0.3395, 0.0239, 0.8618], ["O", 0.5169, 0.1023, 0.6248], ["O", 0.247, 0.3192, 0.4119], ["O", 0.3179, 0.7315, 0.6477], ["Ti", 0.5974, 0.0006, 0.7417], ["Al", 0.9781, 0.1033, 0.8298], ["O", 0.0444, 0.3093, 0.0158], ["O", 0.3607, 0.0092, 0.2279], ["Al", 0.107, 0.7707, 0.1256], ["O", 0.2577, 0.3003, 0.9882], ["O", 0.7815, 0.564, 0.7876]]}, "structure_after_r2scan": {"lattice_angstrom": [[11.263, -0.036, -0.013], [-0.036, 11.479, 0.206], [-0.013, 0.206, 11.466]], "sites_fractional": [["O", 0.396, 0.7841, 0.3061], ["O", 0.4803, 0.6181, 0.4847], ["O", 0.5865, 0.9501, 0.4027], ["Al", 0.6859, 0.2381, 0.1995], ["O", 0.3475, 0.2643, 0.6281], ["Ti", 0.2482, 0.8892, 0.6534], ["Al", 0.1189, 0.4262, 0.7005], ["O", 0.9642, 0.4395, 0.7085], ["Ti", 0.8417, 0.1028, 0.3461], ["Ti", 0.6513, 0.6159, 0.4571], ["O", 0.8399, 0.72, 0.9702], ["O", 0.3603, 0.1833, 0.8272], ["O", 0.4648, 0.6512, 0.0978], ["O", 0.2635, 0.0436, 0.6933], ["O", 0.2685, 0.7963, 0.0936], ["Ti", 0.9695, 0.8202, 0.9192], ["Al", 0.7063, 0.4365, 0.7249], ["Ti", 0.5223, 0.7292, 0.2124], ["O", 0.4895, 0.9569, 0.8557], ["Al", 0.6824, 0.3378, 0.4684], ["O", 0.3897, 0.2768, 0.2009], ["Al", 0.9876, 0.2441, 0.1482], ["Al", 0.97, 0.7763, 0.6263], ["Al", 0.3797, 0.2718, 0.4769], ["O", 0.0466, 0.3529, 0.2431], ["O", 0.8456, 0.2085, 0.1969], ["O", 0.5562, 0.3723, 0.7094], ["O", 0.0782, 0.503, 0.3881], ["Al", 0.8498, 0.0121, 0.6416], ["O", 0.7887, 0.0448, 0.5012], ["O", 0.5176, 0.3627, 0.4847], ["O", 0.117, 0.2845, 0.6613], ["Al", 0.2598, 0.7681, 0.945], ["O", 0.0792, 0.1203, 0.1116], ["O", 0.7162, 0.2339, 0.3666], ["O", 0.588, 0.8619, 0.1652], ["Ti", 0.286, 0.6003, 0.7357], ["O", 0.9811, 0.5317, 0.9464], ["Al", 0.4861, 0.0095, 0.5062], ["O", 0.3299, 0.6432, 0.8936], ["O", 0.9778, 0.6707, 0.527], ["Al", 0.1811, 0.1538, 0.9956], ["O", 0.7555, 0.9975, 0.7627], ["O", 0.1066, 0.7436, 0.9609], ["O", 0.3598, 0.9061, 0.5182], ["Ti", 0.1257, 0.4358, 0.9823], ["Al", 0.7191, 0.6382, 0.9029], ["Al", 0.6239, 0.9765, 0.2549], ["Al", 0.2319, 0.1928, 0.721], ["O", 0.2791, 0.035, 0.9964], ["O", 0.1244, 0.1527, 0.8505], ["O", 0.1387, 0.8739, 0.2437], ["Al", 0.8885, 0.5892, 0.0601], ["O", 0.577, 0.1194, 0.2185], ["Al", 0.1074, 0.6101, 0.4901], ["Al", 0.1049, 0.3466, 0.3888], ["O", 0.6335, 0.6273, 0.2797], ["O", 0.1021, 0.8653, 0.6162], ["O", 0.2266, 0.694, 0.4351], ["O", 0.7291, 0.4734, 0.4028], ["O", 0.9932, 0.0642, 0.3163], ["O", 0.6511, 0.5347, 0.6031], ["O", 0.4873, 0.443, 0.994], ["O", 0.8647, 0.516, 0.2024], ["Al", 0.0408, 0.9874, 0.1935], ["Al", 0.7085, 0.8977, 0.5067], ["O", 0.7148, 0.369, 0.8687], ["O", 0.6439, 0.3901, 0.1834], ["O", 0.4282, 0.1386, 0.4197], ["O", 0.3962, 0.5146, 0.6919], ["O", 0.609, 0.1612, 0.8181], ["Ti", 0.3661, 0.7432, 0.4713], ["O", 0.5753, 0.6625, 0.8738], ["Al", 0.504, 0.4766, 0.5918], ["O", 0.1838, 0.4679, 0.8297], ["Ti", 0.3557, 0.3734, 0.0839], ["O", 0.0337, 0.6361, 0.1557], ["O", 0.7713, 0.3323, 0.6088], ["Ti", 0.4867, 0.2296, 0.7282], ["O", 0.9803, 0.9495, 0.8331], ["O", 0.2677, 0.8664, 0.8246], ["O", 0.5912, 0.9117, 0.6129], ["Ti", 0.9366, 0.29, 0.6181], ["O", 0.7778, 0.9881, 0.2702], ["Al", 0.9345, 0.564, 0.7981], ["O", 0.234, 0.4819, 0.0935], ["O", 0.849, 0.8665, 0.6033], ["Al", 0.7261, 0.2171, 0.9061], ["O", 0.7119, 0.7529, 0.4594], ["Al", 0.2959, 0.8803, 0.221], ["O", 0.867, 0.1651, 0.909], ["O", 0.9768, 0.7121, 0.7715], ["O", 0.9933, 0.8853, 0.0796], ["O", 0.1716, 0.5441, 0.6181], ["O", 0.9798, 0.289, 0.4725], ["Al", 0.0136, 0.5099, 0.2494], ["Al", 0.648, 0.4007, 0.0174], ["Al", 0.4681, 0.5985, 0.958], ["Al", 0.4271, 0.1374, 0.2627], ["O", 0.7331, 0.5372, 0.0252], ["Al", 0.7173, 0.5009, 0.2503], ["O", 0.665, 0.245, 0.0416], ["O", 0.9391, 0.1335, 0.6778], ["Ti", 0.3421, 0.0152, 0.8579], ["O", 0.5196, 0.1072, 0.6283], ["O", 0.2489, 0.3171, 0.4143], ["O", 0.3166, 0.7309, 0.6451], ["Ti", 0.6012, 0.0035, 0.7447], ["Al", 0.976, 0.1036, 0.8323], ["O", 0.0256, 0.3225, 0.0186], ["O", 0.3511, 0.0157, 0.2293], ["Al", 0.1046, 0.7741, 0.1235], ["O", 0.2531, 0.2927, 0.9964], ["O", 0.7813, 0.5669, 0.7837]]}, "run_times": ["r²SCAN and HSE06 on the channel's crystal in our DFT code (8 atoms): 8 s on 16 vCPUs (Intel Xeon).", "melt, quench and vibrations of the glass with PET-MAD, 6 runs (114 atoms): 2,612 to 3,048 s each on 4 vCPUs (AMD EPYC).", "r²SCAN relaxation of the glass in our DFT code, 6 runs (114 atoms): 104 to 600 s each on 16 vCPUs (AMD EPYC, Intel Xeon).", "levels of the glass in our DFT code, once with HSE06 and twice with dielectric-dependent PBE0, 6 runs (114 atoms): 201 to 953 s each on 16 vCPUs (AMD EPYC).", "melt and quench of the insulator on the channel with PET-MAD, 10 runs (286 atoms): 925 to 2,164 s each on 16 vCPUs (AMD EPYC, Intel Xeon).", "r²SCAN relaxation of the stack in our DFT code, 10 runs (382 atoms): 219 to 510 s each on 16 vCPUs (Intel Xeon)."]}